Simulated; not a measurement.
{"formula": "Mn2N", "space_group": "Pbcn", "property": "altermagnetism and spin splitting", "method": {"name": "r²SCAN", "program": "dft", "known_error": "Its classing of a given order agreed with a second analysis for all 137 antiferromagnets in our tests, so it is as sure as the calculated order and structure."}, "notes": ["The remaining notes are on the crystal's structure and ground state.", "r²SCAN can give a metal moments that are too large, or that the real one lacks, and can choose the wrong order.", "r²SCAN's large moments on Mn made several metals' volumes over 5% too large in our tests."], "caution": "The crystal's structure or ground state is in some doubt; see the notes after the results.", "structure": {"cell": {"a": 4.64, "b": 5.755, "c": 4.985}, "sites": [["Mn", "8d", 0.2473, 0.1255, 0.0874], ["N", "4c", 0, 0.3705, 0.25]], "relaxed_in": "r²SCAN", "starting_structure": "a calculated one from the Materials Project"}, "values": {"is_altermagnet": false, "largest_spin_moment_within_a_sphere_μB": 3.2, "best_other_order_less_best_altermagnet_meV_per_magnetic_atom": -36}, "measured": ["Measured: ordered moment 1.6 μB (orthorhombic, for Mn, 120 K)."], "ground_state": {"method": "r²SCAN", "program": "dft", "energy_above_hull_meV_per_atom": 38, "magnetic_order": "antiferromagnetic"}, "notes_on_the_results": {"notes": ["In the calculated order, spins are opposed in all of the Mn–Mn pairs at 2.81 Å and in 7/11 at 2.87 Å. The real crystal's pattern can be another.", "It isn't an altermagnet, since a translation takes one spin's atoms to the other's, which makes the two spins' bands the same at every k-point. Of the orders that were searched, the best altermagnet lies 36 meV per Mn higher. That compares the best order of each sort on the structure and k-points of the search's rougher runs, and so leaves out what each gains by relaxing.", "The remaining notes are on the crystal's structure and ground state.", "Another structure of this formula, one built by analogy in space group P4_2/mnm, lies 33 meV per atom below the crystal.", "A non-collinear magnetic order, of which none was calculated, is likely to be lower.", "In its magnetic order, a distortion strains the crystal by up to 0.3% and shifts atoms by up to 0.04 Å, which is averaged out in the structure that is given."]}}